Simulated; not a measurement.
{"formula": "Zr2NbGe6", "space_group": "C222", "property": "plasma frequency and Fermi velocity", "method": {"name": "r²SCAN", "program": "The DFT code and BoltzTraP2 26.3.1", "known_error": "In our tests on 28 metals, its plasma frequencies missed the measured ones by 13% in the median and were mostly too high, most of all in the magnets Fe and FeSn, at 1.7 and 2.6 times the measured."}, "notes": ["BoltzTraP2 interpolated the bands from 240 irreducible k-points. The sums over the Fermi surface are at 300 K, without spin–orbit coupling. The plasma frequency is Drude's, unscreened. All electrons are taken to have one mean free path λ, which isn't calculated. Correlations that make electrons heavier are left out."], "values": {"plasma_frequency_eV": 4.31, "rms_fermi_velocity_1e5_m_per_s": 6.59, "resistivity_times_mean_free_path_1e-16_ohm_m2": 18.3, "lowest_plasma_frequency_eV": 4.08, "highest_plasma_frequency_eV": 4.44, "resistivity_times_mean_free_path_along_best_axis_1e-16_ohm_m2": 16.8, "resistivity_times_mean_free_path_along_worst_axis_1e-16_ohm_m2": 20.8}, "structure": {"cell": {"a": 5.079, "b": 8.847, "c": 6.97}, "sites": [["Zr", "4k", 0.25, 0.25, 0.6661], ["Nb", "2a", 0, 0, 0], ["Ge", "4g", 0, 0.3343, 0], ["Ge", "8l", 0.2439, 0.42, 0.3278]], "relaxed_in": "r²SCAN", "starting_structure": "a calculated one from the Alexandria database"}, "ground_state": {"method": "r²SCAN", "program": "dft", "energy_above_hull_meV_per_atom": 82, "magnetic_order": "none"}, "notes_on_the_results": {"notes": ["The plasma frequency is 4.44 eV along b, 4.41 along a and 4.08 along c, with a root mean square of 4.31. On their own k-mesh, these sums have 0.29 states per eV and atom at the Fermi level.", "The resistivity times λ is 16.8 × 10⁻¹⁶ Ω m² along a, 17.8 along b and 20.8 along c, with a harmonic mean of 18.3."]}, "run_times": {"this_property": ["r²SCAN single point with band energies (9 atoms, 320 k-points, bands at 90 k-points): 26 s on 4 vCPUs (AMD EPYC).", "r²SCAN single point with band energies, 2 runs (9 atoms, 320 k-points): 19 s (bands at 320 k-points) and 25 s (bands at 240 k-points) on 16 vCPUs (AMD EPYC).", "BoltzTraP2, band interpolation and Boltzmann transport, 2 runs (9 atoms, 4 bands): 8 s (90 irreducible k-points) and 8 s (240 irreducible k-points) on 4 vCPUs (AMD EPYC).", "Together these used 15 vCPU-minutes."]}}